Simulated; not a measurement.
{"formula": "Sr2ZnIn", "space_group": "P4/mmm", "property": "optical response and colour of a metal", "method": {"name": "r²SCAN", "program": "dft", "known_error": "In our tests on 21 metals, its reflectance near 633 nm missed the measured one by 4 percentage points in the median, but by 19 to 28 in copper, TiN and AuAl₂, and in an earlier test by 38 in VN."}, "notes": ["The spectrum is that of independent particles, without local fields or spin–orbit coupling. The free electrons' damping isn't calculated, but taken as 0.1 eV. The transitions between bands are smeared by 0.1 eV, and their lifetimes, which would smooth peaks and dips, are left out.", "A reflectance is a flat surface's at normal incidence, and the colour is that of its mirror reflection in daylight. They and ε are means over polarisations. The film is free-standing and has that mean ε, and the sunlight is AM1.5G. The sphere is far smaller than the wavelength, and a value for a range is a mean over photon energy. The dip is the lowest clear local minimum from 390 to 750 nm, and its place is only rough.", "The lowest plasmon is taken as the first energy at which ε₁ rises through zero with an ε₂ under 2, or under 5 if that zero is sharp. The strongest peak of energy loss can lie far higher. Over 8 eV ε₁ often grazes zero, so the plasmon can be many eV wide, and another zero could have counted. Its energy hasn't been tested against measurement."], "values": {"unscreened_plasma_energy_of_free_electrons_eV": 3.67, "least_unscreened_plasma_energy_over_polarisations_eV": 2.93, "polarisation_of_plasmon_and_onset": "along c", "lowest_plasmon_eV": 10.1, "interband_onset_eV": null, "reflectance_percent": {"450 nm": 63, "550 nm": 58, "633 nm": 59, "650 nm": 59}, "permittivity_at_633_nm": {"ε1": -6.5, "ε2": 12}, "dip_in_reflectance": {"wavelength_nm": 530, "reflectance_percent": 58}, "interband_ε2": {"0.5 eV": 146, "0.75 eV": 45, "1 eV": 21, "1.25 eV": 18, "1.5 eV": 15, "2 eV": 11, "3 eV": 4.2, "5 eV": 4.6}, "plasmonic_quality_−ε1/ε2_at_633_nm": 0.56, "colour_CIELAB": {"L*": 81, "a*": 2, "b*": -3, "C*": 4}, "sunlight_absorbed_by_an_opaque_piece_percent": 33, "daylight_through_a_10_nm_film_percent": 37, "width_of_hyperbolic_range_eV": 0.0, "absorption_of_a_small_sphere_in_water_um2_per_um3": {"400 to 700 nm": 33, "700 to 1350 nm": 6.6}, "mean_interband_ε2_from_800_to_2500_nm": 41}, "structure": {"cell": {"a": 5.695, "c": 3.91}, "sites": [["Sr", "2e", 0, 0.5, 0.5], ["Zn", "1a", 0, 0, 0], ["In", "1c", 0.5, 0.5, 0]], "relaxed_in": "r²SCAN", "starting_structure": "a calculated one from the Alexandria database"}, "ground_state": {"method": "r²SCAN", "program": "dft", "energy_above_hull_meV_per_atom": 38, "magnetic_order": "none"}, "notes_on_the_results": {"notes": ["The free electrons' plasma energy is 3.67 eV (2.9 across c and 4.8 along c). The plasmon is given for light polarised along c, where the crystal conducts best. That polarisation's ε₁ first rises through zero at 4.60 eV, but with an ε₂ of 4.2 that is too damped to count as a plasmon. With such a loss a zero counts only if its width is under a fifth of its energy, and this one's width is 3.03 eV. The lowest zero that is sharp, or has little loss, is the plasmon at 10.10 eV.", "Up to 8 eV, the mean ε₂ of the transitions between bands has local peaks of 150 at 0.5 eV and 5.2 at 4.8 eV. For light polarised along c, the ε₂ of the transitions between bands is already over 1 at 0.3 eV, the lowest energy that is looked at, so no onset is given. A clear window, in which it stays under 1 just above the plasmon, is looked for only where the plasmon lies under 5 eV.", "At 633 nm, depending on the polarisation, it reflects 60% across c and 58% along c, a contrast of 2 points.", "Between 0.5 and 5 eV, a small sphere of it in water absorbs with its most prominent peak at 3.64 eV, where its cross-section for each volume is 94 μm² per μm³ and ε is −2.3 + 3.5i for the polarisation that absorbs most. The sphere's plasmon needs ε₁ near −3.5 and a small ε₂.", "From 0.3 eV, the lowest energy that is looked at, to 0.52 eV, ε₁ is negative for one polarisation and positive for another, and that is the widest of several such stretches. But to count as hyperbolic it has to be larger in size than ε₂ in both, and no such range is 0.05 eV wide. Within that stretch it comes nearest at 0.40 eV, where ε is 73 + 122i across c and −105 + 107i along c."]}, "run_times": {"this_property": ["r²SCAN single point with independent-particle optics (4 atoms, 448 k-points, 112-point k-mesh for the optics, 69 bands, k·p interpolation between the k-points): 31 s on 4 vCPUs (AMD EPYC)."]}}